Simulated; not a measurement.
{"formula": "Zn4Ga", "space_group": "R-3m", "property": "electric field gradients and quadrupole couplings", "method": {"name": "r²SCAN", "program": "dft", "known_error": "In our tests on 74 crystals, 83 quadrupole couplings of various elements lay typically 10% from the measured ones, and within 25% four times in five, though small ones can be far off."}, "notes": ["The gradients are for atoms at rest. Vzz is the tensor's principal value of largest size. A coupling is the size of eQVzz/h, for the isotope's tabulated quadrupole moment Q (Stone, IAEA, INDC(NDS)-0833, 2021). A site's number counts its element's sites in the structure's order."], "caution": "Some of these results are doubtful; see the notes after them.", "values": {"sites": {"Zn1": {"Vzz_1e21_V_per_m2": -2.96, "asymmetry": 0.0, "isotope": "67Zn", "quadrupole_coupling_size_MHz": 8.74, "highest_NQR_line_MHz": 2.62}, "Zn2": {"Vzz_1e21_V_per_m2": -2.33, "asymmetry": 0.0, "isotope": "67Zn", "quadrupole_coupling_size_MHz": 6.88, "highest_NQR_line_MHz": 2.06}, "Ga": {"Vzz_1e21_V_per_m2": -4.1, "asymmetry": 0.0, "Vzz_axis": "along c", "isotope": "69Ga", "quadrupole_coupling_size_MHz": 16.9, "highest_NQR_line_MHz": 8.47}}}, "structure": {"cell": {"a": 2.876, "c": 31.519}, "sites": [["Zn", "6c", 0, 0, 0.1995], ["Zn", "6c", 0, 0, 0.4018], ["Ga", "3a", 0, 0, 0]], "relaxed_in": "r²SCAN", "starting_structure": "a calculated one from the Alexandria database"}, "ground_state": {"method": "r²SCAN", "program": "dft", "energy_above_hull_meV_per_atom": 58, "magnetic_order": "none"}, "notes_on_the_results": {"notes": ["At Ga, a coarser mesh of k-points changes the gradient by 6%.", "By Löwdin's projections, Ga's p orbital along the axis of Vzz holds 1.16 electrons, and the two across it 0.72 each on average. These counts move charge from anions to cations, so they compare only between sites with like neighbours, and to about 0.03 electron. In our tests such counts followed large changes of a gradient, but not always those of about 10%.", "At Zn1 and Zn2, a coarser mesh of k-points may change the gradient by up to a quarter, or by 0.04 × 10²¹ V/m² where it is small."]}, "run_times": {"this_property": ["r²SCAN single point with electric field gradients (5 atoms, 5,488 k-points): 10 s on 16 vCPUs (AMD EPYC).", "r²SCAN single point with electric field gradients (5 atoms, 2,738 k-points): 20 s on 4 vCPUs (AMD EPYC).", "r²SCAN single point (5 atoms, 1,352 k-points): 18 s on 4 vCPUs (AMD EPYC).", "Together these used 5.2 vCPU-minutes."]}}